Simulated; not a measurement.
{"material": "amorphous Sr₀.₈Ta₀.₂O₁.₁₁N₀.₁₂ on Si", "family": "amorphous insulators on silicon, germanium and other cubic channels", "design": {"channel": "Si", "host": "Sr", "guest": "Ta", "share": 0.2, "nitrogen": 0.1}, "what": "band alignment of amorphous Sr₀.₈Ta₀.₂O₁.₁₁N₀.₁₂ and Si(001), as the mean of 10 stacks", "method": "A stack is periodic, with two abrupt interfaces on Si(001), and has no native oxide, interlayer or hydrogen. No fixed charge is added. The insulator has just enough extra anions to take the electrons of the faces' cut bonds. The insulator was melted and quenched between the faces by the learned potential PET-MAD, with every mass set to 25 u, under restraints that keep the channel whole, its back bonds free of anions, the anions apart and the film unpolarised. Then r²SCAN relaxed it for up to about eight steps at one k-point, with the channel's inner planes held, and lined up the two sides by the potentials at their atoms. The insulator's edges are medians over 6 cells of the glass alone, which PET-MAD quenched and r²SCAN relaxed. They are from PBE0 with 1/ε∞ of exact exchange, in one snapshot of PET-MAD's zero-point and 300 K vibrations. The channel's edges are HSE06's at r²SCAN's lattice, with the valence edge raised as spin–orbit coupling raises r²SCAN's. The code is our DFT code, but for the channel's lattice and spin–orbit shift and the glass's ε∞, which are VASP's. VASP is version 6.6.1, in our patched build r9 for the channel, and our patched build r10 for the permittivity. Stacks and cells of the glass are tested by their structures, with limits of our own, and those that fail are left out of the means. A stack fails if no chain of bonds leads through its insulator, if it holds a molecule of N₂, or if it partly crystallised. A cell of the glass fails for either of the last two reasons, and also counts as partly crystallised if neighbouring cations' bond-order vectors q₆ overlap by over 0.5 on average. One with a bond between two anions is also run in r²SCAN on 2×2×2 k-points, and fails unless it has a gap of at least 0.5 eV there. Any that fail several tests are counted under only one. The method's own check against measurements was made without these tests. PET-MAD gives forces in two ways, as the gradient of its energy and by a quicker direct prediction, which needn't agree with it. The glass alone was quenched with the gradient. The stacks, and the glasses in the method's own check against measurements, were quenched with the direct forces. On average, the middles of the stacks' films are 95% as dense as the glass. In 2 of the 10 stacks that count, the potential bends inside the channel as if that had lost electrons to the film. The optical permittivity is from r²SCAN in VASP.", "check_against_measurements": {"summary": "This method failed its check, against internal photoemission from one group on 12 channels and photoemission from seven groups on silicon. Between channels, a change in the insulator's conduction edge over the channel's valence edge was 0.68 eV off (root mean square), where 0.5 was allowed and predicting no change gives 0.70. A change of insulator was 0.69 eV off for electrons, against 0.64, and 0.87 for holes, against 0.92. Without silica, both were about twice as far off as predicting no change. Against internal photoemission, the conduction edges of insulators other than silica lay 0.5 eV too low on silicon, on average, and 0.5 eV too high on germanium. Barriers for holes were 0.7 eV too high on average, and Al₂O₃'s and HfO₂'s on silicon 0.9 to 2.3 eV too high. Nine of the alloy channels weren't compared, SiGe among them. The channel's gap, which the barrier for electrons subtracts, is unchecked, as are the density, the permittivity and the bonds.", "properties": {}}, "caveats": ["The potential feels no long-range field, and it sets where the ions near the interface end up, and so the interface's dipole. Melting eight pairs again in r²SCAN moved their mean barriers by up to 0.7 eV, and the standard errors leave that out.", "A stack has a gap if r²SCAN gives it over 0.3 eV at its one k-point. The others are averaged in, and the mean is unsound if they are the majority.", "By our own rule, a cell is partly crystallised if its cations' strongest Bragg peak is over half a perfect crystal's. Glassy ones have 0.15 to 0.4 of it, and some lie between.", "The hybrid's gaps of these glasses can miss those of real films by about 2 eV either way. Silica's is 9.9 eV against a measured 8.9 (Afanas'ev and Stesmans, 2000)."], "percent_of_stacks_with_a_gap": 70.0, "channel_gap_ev": 1.117, "values": {"electron_barrier_ev": 1.275, "hole_barrier_ev": 2.181, "insulator_gap_ev": 4.573, "density_g_cm3": 4.996, "optical_permittivity": 3.357}, "standard_errors_of_sampling": {"electron_barrier_ev": 0.201, "hole_barrier_ev": 0.212, "insulator_gap_ev": 0.088, "density_g_cm3": 0.028, "optical_permittivity": 0.024}, "standard_deviation_between_stacks_ev": 0.629, "with_the_glass_edges_from": {"r2scan": {"electron_barrier_ev": 0.618, "hole_barrier_ev": 1.021}, "hse06": {"electron_barrier_ev": 0.854, "hole_barrier_ev": 1.628}, "dielectric_dependent_pbe0_at_rest": {"electron_barrier_ev": 1.32, "hole_barrier_ev": 2.289}}, "tests_of_the_structures": {"stacks": {"calculated": 10, "passed": 10}, "cells_of_the_glass": {"calculated": 6, "passed": 6}}, "definitions": "The barrier for holes is the channel's valence edge less the insulator's, and that for electrons is the insulator's conduction edge less the channel's. By our own rule, the glass's valence edge passes over one filled level for every 20 anions, which in oxides usually puts it 0.2 to 0.7 eV under the highest, and with nitrogen can put it further. Its conduction edge passes over up to as many empty levels that are spread over fewer than ten atoms.", "run_times": ["r²SCAN and HSE06 on the channel's crystal in our DFT code (8 atoms): 26 s on 16 vCPUs (Intel Xeon).", "melt and quench of the insulator on the channel with PET-MAD, 10 runs (215 atoms): 377 to 1,113 s each on 16 vCPUs (AMD EPYC, Intel Xeon).", "r²SCAN relaxation of the stack in our DFT code, 10 runs (215 atoms): 126 to 241 s each on 16 vCPUs (AMD EPYC, Intel Xeon).", "melt, quench and vibrations of the glass with PET-MAD, on its energy's gradient, 6 runs (101 atoms): 3,227 to 3,886 s each on 4 vCPUs (AMD EPYC).", "r²SCAN relaxation of the glass in our DFT code, 6 runs (101 atoms): 283 to 1,439 s each on 16 vCPUs (AMD EPYC, Intel Xeon).", "levels of the glass in our DFT code, once with HSE06 and twice with dielectric-dependent PBE0, 6 runs (101 atoms): 286 to 399 s each on 16 vCPUs (AMD EPYC)."]}